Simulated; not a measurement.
{"formula": "InSiO3", "space_group": "P-31m", "property": "point defect", "of": {"defect": "Cl on O's site"}, "method": {"name": "r²SCAN supercell at one k-point, searched from several starting structures in PBEsol, relaxed in VASP, given its energies by single points in our DFT code, corrected for its size, and set against HSE06's band edges", "program": "VASP 6.6.1 for the supercells' structures, with our DFT code for their energies, our DFT code for the band edges and the permittivity, and pydefect 0.10.1 for the correction", "known_error": "Twenty donors' levels were 0.15 eV from measured ones on average, but the seven deeper than 0.1 eV were 0.4 off and the worst 1.4; formation energies were 0.5 eV off for Schottky and Frenkel pairs, nearly all in halides, and a like calculation of neutral oxygen vacancies was 0.8 eV off. All those tests but the oxygen vacancies' had VASP's energies for the supercells, and not our DFT code's. The cells weren't relaxed again in our DFT code, which would usually change the energies only slightly."}, "notes": ["The remaining notes are on the crystal's structure and ground state.", "The gap in r²SCAN is typically 20 to 30% too narrow, by our tests."], "caution": "Some of these results are doubtful; see the notes after them.", "values": {"host_band_gap_eV": 4.35, "stable_charges": null, "transition_levels": [{"charges": "+1/0", "above_valence_band_eV": null, "below_conduction_band_eV": null}, {"charges": "0/-1", "above_valence_band_eV": null, "below_conduction_band_eV": null}], "formation_energy_with_fermi_level_at_valence_band_top_eV": {"+1": -0.81, "0": null, "-1": 6.57}, "formation_energy_with_fermi_level_in_mid_gap_eV": 1.37, "growth_for_these_energies": {"favours_the_defect": "most", "chemical_potentials_from_elements_at_0_K_eV": {"Cl": -1.96, "O": -3.16}, "in_equilibrium_with": ["the phases into which the crystal would decompose, in its place", "elemental In", "solid SiO₂ from the Materials Project", "solid In₂Si₂O₇ from the Materials Project", "solid InCl from the Materials Project"]}, "unpaired_electrons": {"+1": 0, "0": 1, "-1": 0}}, "structure": {"cell": {"a": 4.75, "c": 6.827}, "sites": [["In", "2e", 0, 0, 0.3007], ["Si", "2c", "1/3", "2/3", 0], ["O", "6k", 0.379, 0, 0.1437]], "relaxed_in": "r²SCAN", "starting_structure": "a calculated one from the Alexandria database"}, "ground_state": {"method": "r²SCAN", "program": "our DFT code", "energy_above_hull_meV_per_atom": 74, "magnetic_order": "none"}, "notes_on_the_results": {"notes": ["Charges from +1 to −1 were calculated, in a supercell of 80 atoms whose images lie 10.7 Å apart. There, at one mean-value k-point, away from Γ, VASP relaxed 15 defect structures with PBEsol, and then, with r²SCAN, the best at each charge that the defect held. A relaxation stops, often at its first step in the second functional, once it is predicted to gain under 4 meV more in the first or 8 meV in the second, and that gain is counted. One that runs out of steps may have up to 50 meV left. The size correction (after Kumagai and Oba) uses a static permittivity of 7.6 to 9.2 by axis. Of two sites it is on the one that is lowest at a charge of +1, by 0.04 eV in PBEsol. Its other charges were started only there, and on another site its levels may differ.", "Aligned by the mean electrostatic potential, HSE06's valence-band top lies 0.51 eV below r²SCAN's, and its conduction-band bottom 0.25 eV above r²SCAN's, whose gap is 3.59 eV with the supercell's settings. Unless it is said below, a deep level stays put while those edges move, so its depth changes by that edge's shift.", "The formation energies and levels are from single points in our DFT code with r²SCAN, at the same k-point, on the structures that VASP relaxed: the perfect cell's and the defect's at charges of +1, 0 and −1, and also as the trapped electron distorts it. The elements' energies are our DFT code's too, as the chemical potentials are. The structures, the spins, the orbitals that decide which states count and the relaxation that follows a capture are VASP's. So are r²SCAN's own gap and band edges above.", "The charges' crossing (+1/−1) lies 3.69 eV above the valence-band top.", "At a charge of +1, it has 2 In at 2.58 to 2.93 Å, 2 Si at 2.64 Å and 5 O at 2.83 to 2.93 Å, where O had 2 Si at 1.78 Å, 1 In at 2.10 Å and 5 O at 2.27 to 2.58 Å, and lies 1.0 Å off the site, and one In atom has moved 0.8 Å away from the defect's site. At a charge of −1, it has 2 Si at 2.38 Å and 5 O at 2.71 to 2.82 Å, where O had 2 Si at 1.78 Å, 1 In at 2.10 Å and 5 O at 2.27 to 2.58 Å (of which 1 In is now 3.29 Å away), and lies 0.7 Å off the site, and one In atom has moved 1.6 Å away from the defect's site. At a charge of 0 the defect has the localised electron. It is shared by two In that were already bonded, and hold 30% and 28% of its orbital. Their bond lengthens from 2.66 to 2.70 Å. The first In's 3 bonds to O, of 2.08 Å, lengthen by between 0.02 and 0.10 Å.", "These energies put the crystal 74 meV per atom above its competing phases of other formulas, so it is taken as level with them, which narrows the chemical potentials' range or fixes them.", "The following capture's numbers are only for information, and aren't settled, since the energy of one of its two charges isn't. At a charge of 0 the defect can capture a hole from the valence-band top, which frees 3.33 eV. The atoms then move, by 5.5 amu^½ Å in mass-weighted distance, and give 1.03 eV to phonons, so the emission peaks at 2.30 eV. Of that relaxation, 0.24 eV is the correction for the cell's size, mostly for the ions' polarisation beyond it. The motion and its forces are only those within the cell. By the forces that set off that motion, the phonons' mean energy is 44 meV, and so the Huang–Rhys factor is 23. That makes the band 0.50 eV wide at half its height in the cold, and 0.60 eV at 300 K. The two states' parabolas cross 1.3 eV up, which is the classical barrier to capture without light. Any error in HSE06's gap passes into these energies.", "At a charge of 0 the electron is loosely trapped. In our tests such ones came out up to 1.1 eV deeper than in HSE06, so that charge's energy and levels aren't settled.", "These numbers aren't settled, and are only for information. The charges that came out stable are +1, 0 and −1. With the Fermi level at the valence-band top, the formation energy came out at 2.52 eV at a charge of 0. A localised carrier's energy is from an orbital of the distorted cell without it, and moves with its band edge from r²SCAN to HSE06. Counted from the valence-band top, the runs put the level (+1/0) at 3.33 eV and the level (0/−1) at 4.05 eV.", "Cl₂ and O₂ are taken as no richer than at 1000 K and 1 bar, and all else is at 0 K. With the Fermi level less than 0.81 eV above the valence-band top its energy is below zero, so it would form until it had pushed the Fermi level back. No growth is in equilibrium with so unstable a crystal. Its own atoms' chemical potentials are on average 0.07 eV higher than those that are used, and one element's may be many times that, which would shift the formation energies, but not the levels. The supercell's shape and volume were held, and the strain around this Cl reaches its images, so the formation energies may be too high or too low.", "Only the nearest neighbours are listed, so longer bonds may be left out. HSE06 often makes so wide a gap too narrow, by a few tenths of an eV or, in the widest, by over 2 eV, so levels may lie further from one edge or both than is given, and one just inside the true gap may be missed. The edges' error also passes into the formation energies of charged states, and of those with a shallow or localised carrier.", "The remaining notes are on the crystal's structure and ground state.", "The crystal's relaxation began in space group P-1 with 10 atoms in the primitive cell, and ended within 0.03 Å of the higher symmetry of space group P-31m."]}, "run_times": {"this_property": ["Our DFT code, r²SCAN single point, 7 runs: from 4 s (10 atoms, 75 k-points) to 55 s (80 atoms, 1 k-point, spin-polarised) on 4 vCPUs, summing to 3.5 min.", "Our DFT code, HSE06 single point with band energies (10 atoms, 45 k-points, bands at 5 k-points): 41 s on 16 vCPUs (AMD EPYC).", "Our DFT code, r²SCAN single point with band energies, 2 runs (10 atoms, 144 k-points): 10 s (bands at 18 k-points) and 11 s (bands at 4 k-points) on 4 vCPUs (Intel Xeon).", "Our DFT code, r²SCAN DFPT Γ-point phonons, permittivity and Born charges with their ground state (10 atoms, 75 k-points, further k-points of its own for the field's response): 18 s on 16 vCPUs (AMD EPYC).", "pydefect, finite-size charge corrections, 25 runs: 2 to 5 s each on 4 vCPUs (AMD EPYC), summing to 75 s.", "Its runs, timed or not, include those on the perfect crystal, and any on an element, but not those behind its hull of competing phases."]}}